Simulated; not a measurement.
{"step": "CH2C* → CHC* + H*", "face": "Rh(211)", "about": "Part of a network of reactions for the thermal atomic layer deposition of Rh on itself. The slab was cut from the crystal at rev-vdW-DF2's lattice (a = 3.811 Å), and is 8.4 Å thick, with its lowest 50% of atoms held. It has (111) terraces three atoms wide, between (100) steps. In rev-vdW-DF2's tests of this slab with Cl, CO and an adatom, a finer k-mesh than the energies' moved an energy of adsorption by up to 0.02 eV (1.3%), a wider cell (where the site was the same) by 0.006 eV (0.4%), and more held layers by 0.03 eV (1.7%), where the percentages are of those energies' mean size. The clean slab has no moment in rev-vdW-DF2, but r²SCAN+rVV10 has a magnetic state that is 2 meV an atom lower, which isn't used.", "method": "Plane-wave PAW DFT in our DFT code. rev-vdW-DF2 made the structures and vibrations, from starts that learned potentials proposed, and r²SCAN+rVV10, optB88-vdW and RPBE are single points on those structures. optB88-vdW is close kin to rev-vdW-DF2, so their agreement shows little, and RPBE has no dispersion, so it binds large fragments too weakly. A star marks what is adsorbed. Each fragment is alone in its cell on a clean face, where a film that grows is crowded and rough. Energies are electronic, with no zero-point energy unless they say so. The slab is Rh72, with its lowest 36 atoms held, in a cell of 1.07 nm² by 25 Å, with a dipole correction. Its k-mesh is 2×2 shifted for structures and 3×3 for energies, which are extrapolated from a Gaussian smearing of 0.2 eV. Each energy had a search for lower electronic states. rev-vdW-DF2's also tested for a magnet, and the other methods have spin only where it found one. Wavenumbers are with the slab held still, so by the reduced mass the stretch of a bond to one of its atoms is too low, by up to about half where that atom is much the lighter. Reactants and products are each at their lowest found, and apart, from runs that aren't among those timed here. Atoms count as bonded within 1.22 times the sum of their covalent radii plus 0.1 Å, and hollows of different stacking aren't told apart.", "search": "The learned potential PET-MAD began 18 scans and 40 guesses with the bonds half made, and refined the lowest, which it also tried at 24 other places. Another learned potential climbed from 32 copies of the lowest tops. DFT tried 2 of the lowest paths, and a lower one may exist. Moves between sites and conformers are taken to be faster than the step. One calculator jumped between all these structures, which is the likely cause of any warning on its trajectory's energy.", "known_errors": ["Against 15 barriers of small molecules on Ru, Rh, Ir and NiAl, derived from measurements (three are those of functionals that match molecular beams, one of them RPBE), the mean absolute error was 0.41 eV (46% of the mean size) in rev-vdW-DF2, 0.50 (55%) in r²SCAN+rVV10, 0.35 (39%) in optB88-vdW and 0.16 (18%) in RPBE. On average rev-vdW-DF2 put the 7 from the gas 0.56 eV (77%) too low, the 5 splittings on the surface 0.29 eV (31%) too low and the 3 recombinations 0.28 eV (22%) too high. In rev-vdW-DF2, 29 differences between them of over 0.2 eV (0.87 on average) were 58% off, and 86% had the right sign. So rev-vdW-DF2 missed our pass mark (0.2 eV and 25%, with differences under 50% off and 85% right in sign). RPBE met it. Trends between faces are barely tested. No measured case had a halogen, a precursor or a large ligand, or was on Mo or a silicide.", "A random 162 steps were searched again on PET-MAD alone, about three times as hard and from another seed. In rev-vdW-DF2 its top was over 0.1 eV lower (about 14% of a typical barrier) in 24, and that much higher in 11. Only 10 of the lower ones were converged saddles that lead to the products, and those were at most 0.5 eV lower.", "As a test of the program alone, VASP made r²SCAN+rVV10 single points on the same structures for 1099 steps of smaller fragments without spin. Its barriers differed from our DFT code's by a mean 0.004 eV (0.6% of their mean size), and by at most 0.03."], "outcome": "The top is a saddle that was converged on DFT's forces, with a negative curvature along its mode. DFT relaxations from its two sides gave the structures before and after it. Those could stop at 0.05 eV/Å, so either may be a shelf and no true minimum.", "top_above_the_reactants_eV": {"rev-vdW-DF2": 0.27, "r²SCAN+rVV10": 0.26, "optB88-vdW": 0.33, "RPBE": 0.31, "range": "0.07 eV, 24% of their mean size (0.07 eV without RPBE)"}, "reaction_energy_eV": {"rev-vdW-DF2": -0.51, "r²SCAN+rVV10": -0.59, "optB88-vdW": -0.46, "RPBE": -0.46, "range": "0.13 eV, 26% of their mean size (0.13 eV without RPBE)", "signs": "agree"}, "rates": {"about": "By transition-state theory, at kT/h over the highest in free energy of the top and the two sides, with no tunnelling, diffusion or count of equivalent paths. Where two fragments meet, a constant is per site, and is to be multiplied by both coverages. The adsorbate's atoms vibrate harmonically on a rigid slab, with imaginary modes and those under 50 cm⁻¹ raised to that, which understates the entropy of what is loosely bound.", "°C": [200, 300, 400], "forward": {"rev-vdW-DF2_zero_point_change_to_the_top_eV": -0.11, "rev-vdW-DF2_prefactor_over_the_top_at_300_°C_per_s": "4.2e+12", "log10_rate_constant_per_s": {"rev-vdW-DF2": [10.9, 11.2, 11.5], "r²SCAN+rVV10": [11.0, 11.3, 11.5], "optB88-vdW": [10.2, 10.6, 11.0], "RPBE": [10.4, 10.8, 11.1], "range": [0.8, 0.7, 0.5], "range_without_RPBE": [0.8, 0.7, 0.5]}}, "backward": {"rev-vdW-DF2_zero_point_change_to_the_top_eV": 0.0, "rev-vdW-DF2_prefactor_over_the_top_at_300_°C_per_s": "6.8e+12", "log10_rate_constant_per_s": {"rev-vdW-DF2": [4.5, 6.0, 7.0], "r²SCAN+rVV10": [3.8, 5.4, 6.5], "optB88-vdW": [4.4, 5.9, 7.0], "RPBE": [4.6, 6.1, 7.1], "range": [0.8, 0.7, 0.6], "range_without_RPBE": [0.7, 0.6, 0.5]}}}, "in_rev-vdW-DF2": {"apart": {"CH2C*": "C to 3 Rh; C to 1 Rh", "CHC*": "C to 3 Rh; C to 2 Rh", "H*": "H to 2 Rh"}, "along_the_path": {"before": {"eV_against_the_top_on_the_structures_mesh": -0.28, "parting_C2–H3_Å": 1.12, "bonded": "C to 3 Rh; C to 1 Rh"}, "top": {"eV_against_the_top_on_the_structures_mesh": 0.0, "parting_C2–H3_Å": 1.56, "bonded": "C to 3 Rh; C to 2 Rh; H to 1 Rh"}, "after": {"eV_against_the_top_on_the_structures_mesh": -0.75, "parting_C2–H3_Å": 2.94, "bonded": "C to 3 Rh; C to 2 Rh; H to 2 Rh"}}, "at_the_top": {"bonds_to_the_slab_Å": {"C1–Rh(s)": [2.0, 2.01, 2.02], "C2–Rh(s)": [2.1, 2.15], "H3–Rh(s)": [1.62]}, "own_bonds_Å": {"C1–C2": 1.44, "C2–H4": 1.1}, "bader_charge_e": -0.44, "bader_charges_e": {"C1": -0.32, "C2": -0.21, "H3": 0.0, "H4": 0.09}, "work_function_eV": {"clean": 5.15, "with_it": 4.97}, "d_band_centre_of_the_bonded_atoms_when_clean_eV": -1.76, "largest_move_of_a_slab_atom_Å": 0.17, "wavenumbers_cm-1": "828i 312 358 398 445 511 569 829 1035 1125 1839 2969", "structure_Å": "C1 0.00 0.00 0.06; C2 -0.72 -0.82 0.99; H3 0.15 -2.04 1.42; H4 -0.83 -0.50 2.04; Rh(s) -1.23 0.70 -1.38; Rh(s) 0.91 -1.07 -1.37; Rh(s) 1.21 1.48 -0.55; Rh(s) -2.59 -1.07 0.06; Rh(s) -0.49 -2.77 0.12"}}, "run_times": ["a search for a fragment's poses with the learned potential PET-MAD (76 atoms): 163 s on 16 vCPUs (Intel Xeon).", "a search for a step's saddles with the learned potential PET-MAD (76 atoms): 589 s on 16 vCPUs (Intel Xeon).", "rev-vdW-DF2 search for a saddle and its ends in our DFT code, with the learned potential PET-MAD choosing the steps (76 atoms): 741 s on 16 vCPUs (AMD EPYC).", "rev-vdW-DF2 relaxation of a slab in our DFT code (72 atoms): 34 s on 16 vCPUs (AMD EPYC).", "rev-vdW-DF2 single point on a slab in our DFT code, with a search for lower electronic states, 3 runs (72 to 76 atoms): 25 to 1,233 s each on 16 vCPUs (AMD EPYC, Intel Xeon).", "r²SCAN+rVV10 single point on a slab in our DFT code, with a search for lower electronic states, 2 runs (72 to 76 atoms): 122 to 475 s each on 16 vCPUs (AMD EPYC, Intel Xeon).", "optB88-vdW single point on a slab in our DFT code, with a search for lower electronic states, 2 runs (72 to 76 atoms): 38 to 140 s each on 16 vCPUs (AMD EPYC, Intel Xeon).", "RPBE single point on a slab in our DFT code, with a search for lower electronic states, 2 runs (72 to 76 atoms): 29 to 47 s each on 16 vCPUs (AMD EPYC).", "searches for saddles and their ends with a learned potential, and not DFT (76 atoms): 16 s on one shared H100.", "rev-vdW-DF2 force constants of an adsorbate by finite differences in our DFT code (76 atoms): 458 s on 16 vCPUs (Intel Xeon)."]}